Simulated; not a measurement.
{"formula": "RbRhAs", "space_group": "P4/nmm", "property": "orbital make-up of the electronic states", "method": {"name": "r²SCAN+rVV10, with Löwdin's projections of the states", "program": "our DFT code", "known_error": "In our tests on 61 crystals, our DFT code and VASP agreed within 0.05 eV on a centre and 1 point on a share nine times in ten, but another choice of orbitals often changes a share by 10 to 60% of itself, and typically moves a centre by 0.1 eV, or by 0.3 for an early metal's d and 0.7 for a metal's p."}, "notes": ["Our DFT code projects the states on free atoms' orbitals, made orthogonal by Löwdin's method, and our own script averages over energy, so counts and shares are approximate.", "A shell's centre is the mean energy of the middle 80% of its filled states, over all its element's atoms, and its marks are the means around their 10% and 90% points. Its count includes its share of the bonds, so a formally empty shell has one too.", "Energies are from the Fermi level, and states are counted down to −12 eV, or −17 for Rb 4p, As 4s and As 4p. A shell may have gaps between its marks, so its centre is a mean and needn't be a level. Weight in a distant band can pull a mark far out, and the centre too.", "Densities of states are of both spins, and are converged to about 5%, except beside narrow peaks and in dips. Those at the Fermi level are averaged over about 0.1 eV, so beside a steep edge they take in its tail.", "The empty d shell of Rb isn't projected on, though those of Ca, Sr and Ba are. So the other atoms' figures take in part of that weight, and can read up to about a fifth higher than they would beside one of those three.", "These states are calculated without spin–orbit coupling, which would split Rb 4p."], "caution": "Some of these results are doubtful; see the notes after them.", "structure": {"origin_choice": 2, "cell": {"a": 4.021, "c": 11.152}, "sites": [["Rb", "2c", 0.25, 0.25, 0.2965], ["Rh", "2a", 0.75, 0.25, 0], ["As", "2c", 0.25, 0.25, 0.8772]], "relaxed_in": "r²SCAN+rVV10", "starting_structure": "a calculated one, made by putting other elements into a structure from the Materials Project or the Crystallography Open Database and relaxing it with the learned potential PET-OMat"}, "values": {"filled_shells": {"Rb 4p": {"electrons_per_atom": 6.0, "centre_eV": -12.95, "lower_mark_eV": -13.3, "upper_mark_eV": -12.5}, "Rh 4d": {"electrons_per_atom": 8.3, "centre_eV": -3.45, "lower_mark_eV": -5.6, "upper_mark_eV": -1.7}, "As 4s": {"electrons_per_atom": 1.7, "centre_eV": -11.87, "lower_mark_eV": -13.2, "upper_mark_eV": -6.5}, "As 4p": {"electrons_per_atom": 3.7, "centre_eV": -4.14, "lower_mark_eV": -5.9, "upper_mark_eV": -1.4}}, "states_at_the_fermi_level_per_eV_per_atom": 0.55, "mean_states_per_eV_per_atom_in_ranges_from_the_fermi_level": {"−1.5 to 0 eV": 0.28, "−0.3 to 0 eV": 0.43, "0 to 0.3 eV": 0.51, "0 to 1.5 eV": 0.71}, "shares_at_the_fermi_level_percent": {"Rh 4d": 30, "As 4p": 28, "As 4s": 2, "the rest": 41}, "states_at_the_fermi_level_per_eV_per_atom_of_its_element": {"Rh 4d": 0.49, "As 4s": 0.03, "As 4p": 0.45}}, "ground_state": {"method": "r²SCAN+rVV10", "program": "our DFT code", "energy_above_hull_meV_per_atom": 0, "magnetic_order": "none"}, "notes_on_the_results": {"notes": ["Within 1.5 eV of the Fermi level the density of states, per eV and atom and averaged over about 0.1 eV, is highest (0.94) at +0.45 eV. Within 1.5 eV of the Fermi level it is lowest (0.19) at −1.25 eV.", "The rest of the states lies in shells that aren't named, such as most elements' outer s, or in no orbital, as between the atoms. At the Fermi level it is so large that the named shells are a poor description. Most metals' empty p shells aren't projected on, so their neighbours' counts and shares take in part of that weight."]}, "run_times": {"this_property": ["Our DFT code, r²SCAN+rVV10 single point with density of states, 2 runs (6 atoms, 1,536-point k-mesh for the density of states, spin-polarised): 35 s (324 k-points) and 59 s (845 k-points) on 16 vCPUs (Intel Xeon)."]}}